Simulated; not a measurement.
{"formula": "RhCu2Sn4", "space_group": "R-3m", "property": "orbital make-up of the electronic states", "method": {"name": "r²SCAN, with Löwdin's projections of the states", "program": "our DFT code", "known_error": "In our tests on 61 crystals, our DFT code and VASP agreed within 0.05 eV on a centre and 1 point on a share nine times in ten, but another choice of orbitals often changes a share by 10 to 60% of itself, and typically moves a centre by 0.1 eV, or by 0.3 for an early metal's d and 0.7 for a metal's p."}, "notes": ["Our DFT code projects the states on free atoms' orbitals, made orthogonal by Löwdin's method, and our own script averages over energy, so counts and shares are approximate.", "A shell's centre is the mean energy of the middle 80% of its filled states, over all its element's atoms, and its marks are the means around their 10% and 90% points. Its count includes its share of the bonds, so a formally empty shell has one too.", "Energies are from the Fermi level, and states are counted down to −12 eV, or −17 for Sn 5s and Sn 5p. A shell may have gaps between its marks, so its centre is a mean and needn't be a level. Weight in a distant band can pull a mark far out, and the centre too.", "Densities of states are of both spins, and are converged to about 5%, except beside narrow peaks and in dips. Those at the Fermi level are averaged over about 0.1 eV, so beside a steep edge they take in its tail.", "The rest of the states lies in shells that aren't named, such as most elements' outer s, or in no orbital, as between the atoms. Most metals' empty p shells aren't projected on, so their neighbours' counts and shares take in part of that weight.", "These states are calculated without spin–orbit coupling, which would split Sn 5p.", "The remaining notes are on the crystal's structure and ground state.", "r²SCAN puts grey tin, the reference for Sn, about 0.1 eV per atom too far below white tin, the metal (against the real difference in Mehl et al., arXiv:2010.07168). So a metal's formation energy can be about 0.1 eV too high for each Sn atom, as our fit to measured intermetallics also finds, with a wide scatter. That changes its energy above the hull only where elemental Sn is a competing phase."], "values": {"filled_shells": {"Rh 4d": {"electrons_per_atom": 8.5, "centre_eV": -2.58, "lower_mark_eV": -4.6, "upper_mark_eV": -1.2}, "Cu 3d": {"electrons_per_atom": 9.7, "centre_eV": -3.62, "lower_mark_eV": -4.4, "upper_mark_eV": -2.6}, "Sn 5s": {"electrons_per_atom": 1.5, "centre_eV": -7.36, "lower_mark_eV": -10.1, "upper_mark_eV": -2.1}, "Sn 5p": {"electrons_per_atom": 2.6, "centre_eV": -3.51, "lower_mark_eV": -7.8, "upper_mark_eV": -0.8}}, "states_at_the_fermi_level_per_eV_per_atom": 0.37, "mean_states_per_eV_per_atom_in_ranges_from_the_fermi_level": {"−1.5 to 0 eV": 0.45, "−0.3 to 0 eV": 0.35, "0 to 0.3 eV": 0.39, "0 to 1.5 eV": 0.37}, "shares_at_the_fermi_level_percent": {"Sn 5p": 53, "Rh 4d": 19, "Sn 5s": 12, "Cu 3d": 9, "the rest": 7}, "states_at_the_fermi_level_per_eV_per_atom_of_its_element": {"Rh 4d": 0.49, "Cu 3d": 0.12, "Sn 5s": 0.074, "Sn 5p": 0.34}}, "structure": {"cell": {"a": 4.239, "c": 27.06}, "sites": [["Rh", "3a", 0, 0, 0], ["Cu", "6c", 0, 0, 0.0961], ["Sn", "6c", 0, 0, 0.1998], ["Sn", "6c", 0, 0, 0.3764]], "relaxed_in": "r²SCAN", "starting_structure": "a calculated one from the Alexandria database"}, "ground_state": {"method": "r²SCAN", "program": "our DFT code", "energy_above_hull_meV_per_atom": 79, "magnetic_order": "none"}, "notes_on_the_results": {"notes": ["Within 1.5 eV of the Fermi level the density of states, per eV and atom and averaged over about 0.1 eV, is highest (0.86) at the lower end of that range. Within 1.5 eV of the Fermi level it is lowest (0.25) at the upper end of that range."]}, "run_times": {"this_property": ["Our DFT code, r²SCAN single point with density of states (7 atoms, 10×10×10 k-mesh, 18×18×18 k-mesh for the density of states): 30 s on 16 vCPUs (AMD EPYC)."]}}